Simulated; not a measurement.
{"formula": "HgTe", "space_group": "F-43m", "property": "a first look at the phonon spectrum and its stability", "method": {"name": "harmonic phonons in a learned potential, starting from the crystal as relaxed in r²SCAN+rVV10", "program": "the learned potential PET-OMAD", "settings": {"potential": "PET-OMAD"}, "run_in": "PET-OMAD", "by_quantity": ["highest phonon at Γ without LO–TO splitting: PET-OMAD, harmonic, on a structure that the potential relaxed and DFT didn't"], "in_general": "The potential, and not DFT, relaxes the crystal. Force constants come from moving each atom in a supercell. A potential has no electric fields or spins, so the LO–TO splitting is missing. In PET-MAD, 14 of 217 non-magnetic crystals known at room temperature have imaginary modes, and nine in ten of the stable ones' entropies lie within 8% of measured ones (CRC Handbook; Robie and Hemingway, 1995). The potential gives the forces, and no DFT is run. Our own scripts relax the crystal, and find the force constants and frequencies at the calculated wavevectors. phonopy interpolates, and the scripts sum over its modes."}, "notes": ["Dispersion: every mode's frequency in cm⁻¹ along three lines from Γ, in the reciprocal axes of the conventional cell, up to the wave that doubles the primitive cell. A point with * is interpolated."], "caution": "Some of these results are doubtful; see the notes after them.", "structure": {"cell": {"a": 6.526}, "sites": [["Hg", "4a", 0, 0, 0], ["Te", "4c", 0.25, 0.25, 0.25]], "relaxed_in": "r²SCAN+rVV10", "starting_structure": "a measured one from the Crystallography Open Database"}, "values": {"has_no_imaginary_phonon_by_a_learned_potential": false, "lowest_optical_phonon_at_Γ_(negative_if_imaginary)_by_a_learned_potential_in_cm⁻¹": 109, "highest_phonon_at_Γ_without_the_LO_shift_by_a_learned_potential_in_cm⁻¹": 109, "lowest_phonon_among_the_waves_that_double_the_cell_(negative_if_imaginary)_by_a_learned_potential_in_cm⁻¹": -15, "most_imaginary_phonon_(negative_or_0_if_there_is_none)_by_a_learned_potential_in_cm⁻¹": -15, "top_of_the_phonon_spectrum_by_a_learned_potential_in_cm⁻¹": 140, "mean_phonon_frequency_by_a_learned_potential_in_cm⁻¹": null, "ratio_of_the_lowest_phonon_gap's_upper_edge_to_its_lower_(1_if_there_is_no_gap)_by_a_learned_potential": null, "zero-point_energy_by_a_learned_potential_in_meV_per_atom": null, "vibrational_entropy_at_298_K_by_a_learned_potential_in_J/(K·mol_of_atoms)": null, "harmonic_heat_capacity_at_298_K_by_a_learned_potential_in_J/(K·mol_of_atoms)": null}, "notes_on_the_results": {"notes": ["Harmonic phonons in the learned potential PET-OMAD, which learned PBEsol, from moving each atom in a supercell at least 22 Å across. The potential itself relaxed the crystal, to 34.68 Å³ per atom, and every value here is for that structure, which DFT didn't relax.", "Stability: there are imaginary modes at 3 of the 11 wavevectors that were calculated. The lowest mode is 15i cm⁻¹ at X. It has 77% of its kinetic energy on Hg and 23% on Te, and moves the atoms mostly across the wavevector. Hg moves furthest. So in this potential the crystal would distort at 0 K. A potential can invent such a mode, and only DFT can settle it.", "At Γ the optical modes are at 109 (×3) cm⁻¹. The whole spectrum's top is 140 cm⁻¹.", "On the zone's boundary, where a wave doubles the cell, the lowest mode at each point is 15i cm⁻¹ at X and 7i cm⁻¹ at L.", "The following don't count as values, since they need every mode to be real. With every imaginary mode, which is 3.2% of all, taken as a real one of the same size, the sums over the zone give a mean frequency of 79 cm⁻¹, a zero-point energy of 14.6 meV per atom, and at 298 K an entropy of 60.1 and a heat capacity of 24.5 J/(K·mol of atoms). The lowest gap in the spectrum runs from 86 to 109 cm⁻¹.", "Along (ζ, 0, 0), ζ = 0: 0 (×3), 109 (×3); ζ = 1/4*: 17 (×2), 28, 113 (×2), 120; ζ = 1/2: 15 (×2), 56, 121 (×2), 128; ζ = 3/4*: 9i (×2), 77, 126, 128 (×2); ζ = 1: 15i (×2), 86, 124, 131 (×2).", "Along (ζ, ζ, 0), ζ = 0: as above; ζ = 1/4: 10, 19, 42, 112, 116, 130; ζ = 1/2: 11, 22, 68, 120, 121, 137; ζ = 3/4: 10i, 17, 81, 119, 128, 139; ζ = 1: 15i (×2), 86, 124, 131 (×2).", "Along (ζ, ζ, ζ), ζ = 0: as above; ζ = 1/8*: 11 (×2), 28, 111 (×2), 121; ζ = 1/4*: 13 (×2), 52, 115 (×2), 132; ζ = 3/8*: 4 (×2), 70, 119 (×2), 131; ζ = 1/2: 7i (×2), 75, 120 (×2), 132."], "on_the_method": {"caveats": ["Stability: there are imaginary modes at 3 of the 11 wavevectors that were calculated.", "The following don't count as values, since they need every mode to be real. With every imaginary mode, which is 3.2% of all, taken as a real one of the same size, the sums over the zone give a mean frequency of 79 cm⁻¹, a zero-point energy of 14.6 meV per atom, and at 298 K an entropy of 60.1 and a heat capacity of 24.5 J/(K·mol of atoms)."]}}, "run_times": {"this_calculation": ["The learned potential PET-OMAD, relaxation, and finite-displacement phonons in a supercell (256 atoms, 12 displacements): 13 s on 4 vCPUs (AMD EPYC).", "phonopy, phonon spectrum and thermal properties from given force constants (2 atoms): 2 s on 4 vCPUs (AMD EPYC).", "phonopy, phonon dispersion from given force constants (2 atoms): 2 s on 4 vCPUs (AMD EPYC).", "Together these used 68 vCPU-seconds."]}}